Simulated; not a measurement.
{"formula": "TbMnO3", "space_group": "Pnma", "property": "the optical frequencies, with the atoms that move in each", "method": {"name": "lattice dynamics at Γ, starting from the crystal as relaxed in r²SCAN+D4", "program": "our DFT code", "run_in": "r²SCAN+D4", "as_run": ["Our DFT code calculated the vibrations at Γ from displacements in r²SCAN+D4, for the relaxed crystal, in its magnetic order."], "in_general": "The harmonic frequencies at the zone centre of the primitive cell are calculated in the ground state's own method and magnetic order, for a metal or an insulator. They leave out the longitudinal shift, anharmonicity and the rest of the zone, so they can't show that a crystal is stable. Against 15 or more crystals' measurements, r²SCAN's and HSE06's highest frequency was typically 2 or 3% off, more if soft. Our DFT code gives the force constants, or VASP the forces on displaced atoms, from which our own scripts take them. The scripts impose the crystal's symmetry and the acoustic sum rule, and find the modes.", "caveats": ["Our PAW files hold the 4f electrons of Tb in the core, as those of a trivalent ion, so its 4f moments and levels are left out unless a method treats that shell by name."]}, "notes": ["Our DFT code calculated the vibrations at Γ from displacements in r²SCAN+D4, for the relaxed crystal, in its magnetic order."], "structure": {"cell": {"a": 5.819, "b": 7.359, "c": 5.26}, "sites": [["Tb", "4c", 0.0837, 0.25, 0.4813], ["Mn", "4a", 0, 0, 0], ["O", "4c", 0.4664, 0.25, 0.6091], ["O", "8d", 0.1755, 0.5525, 0.7028]], "relaxed_in": "r²SCAN+D4", "starting_structure": "a measured one from the Crystallography Open Database"}, "values": {"lowest_optical_vibration_at_Γ_in_cm⁻¹": 86, "highest_vibration_at_Γ_without_the_longitudinal_shift_in_cm⁻¹": 653}, "notes_on_the_results": {"notes": ["Optical vibrations at Γ in cm⁻¹, each with the element that has the largest share of its kinetic energy: 86 (84% Tb), 100 (78% Tb), 114 (98% Tb), 115 (97% Tb), 120 (76% Tb), 140 (98% Tb), 142 (95% Tb), 161 (93% Tb), 168 (99% Tb), 169 (53% Mn), 175 (58% Mn), 186 (64% Mn), 186 (36% Mn), 200 (80% Mn), 204 (57% Mn), 229 (71% Mn), 261 (46% O), 265 (67% Mn), 281 (98% O), 282 (63% Mn), 286 (95% O), 286 (45% O), 312 (58% O), 315 (99% O), 320 (99% O), 327 (85% O), 328 (92% O), 329 (72% O), 334 (98% O), 336 (98% O), 342 (59% O), 348 (97% O), 358 (52% O), 375 (73% O), 379 (98% O), 384 (100% O), 388 (86% O), 398 (74% Mn), 456 (100% O), 457 (100% O), 464 (100% O), 465 (86% O), 478 (100% O), 503 (88% O), 509 (100% O), 515 (75% O), 524 (98% O), 524 (100% O), 529 (77% O), 533 (71% O), 563 (76% O), 567 (78% O), 574 (100% O), 580 (88% O), 591 (89% O), 591 (100% O), 653 (98% O). In a polar crystal these are the transverse frequencies.", "Each element's frequency in cm⁻¹, if one of its atoms moved in every primitive cell, all in step, with the other atoms held, as a root mean square over sites and directions: Tb 150, Mn 315 and O 434. The root mean square of all the frequencies at Γ, with the three acoustic ones as zero, is 370 cm⁻¹."]}, "run_times": {"this_calculation": ["Our DFT code, r²SCAN+D4 finite-difference Γ-point phonons with their ground state (20 atoms, 96 k-points, spin-polarised): 14 min on 16 vCPUs (Intel Xeon)."]}}